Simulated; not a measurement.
{"formula": "Si", "crystal": "Si", "space_group": "Fd-3m", "property": "how much a point defect lowers the lattice thermal conductivity", "of": {"defect": "Pt on Si's site", "site": "8a (0.125, 0.125, 0.125)", "charge": 0, "unpaired_electrons": 0, "guest's_distance_from_that_site_in_r²SCAN_Å": 0.18, "masses_amu": {"Pt": 195.1, "Si": 28.1}, "1e20_per_cm3_as_percent_of_the_atoms": 0.2}, "series": ["Defects on Si's site in Si, at a charge of 0, as scatterers of heat", "Pt on Si's site in Si, at each charge, as a scatterer of heat", "Pt on Si's site in different crystals, at a charge of 0, as a scatterer of heat"], "method": {"programs": "VASP 6.6.1 for the forces, phono3py 4.13 for three-phonon scattering and the Boltzmann equation, FourPhonon 1.3 for four-phonon scattering, and our own scripts for the sum over the three lowest branches, isotope scattering (by Tamura's formula), relaxations, force constants and T-matrix", "steps": ["The defect's spin and starting structure were taken from a separate search of ours in VASP, among several structures. By that search's energies in r²SCAN, set against HSE06's band edges, this is its stable charge for Fermi levels from 0.46 to 0.96 eV above the valence-band top, in a gap of 1.14 eV.", "It was relaxed in r²SCAN in supercells of 64 and 216 sites, and from r²SCAN's structure in HSE06 and in PBEsol in 64, each at that method's own lattice constants. Since one k-point can distort a defect in the small supercell, r²SCAN relaxed it there with 4 symmetric ones, and the force that one alone then leaves was taken out of the other two methods' first relaxations. Its distances and stretching constants are given for the large supercell in r²SCAN, and for the small one in the other two.", "In each of those, force constants were calculated for the guest and its first neighbours, and for any far-moved or spin-bearing atoms and their neighbours, by moves of ±0.02 Å, with symmetry used for equivalent atoms. In r²SCAN's small supercell that was done for the nearest 17 atoms, out to about the second neighbours, and every method takes the outer ones' part from there. HSE06 and PBEsol take the change from the small supercell to the large one from r²SCAN. Further out, to about 11 Å, the change in the force constants comes from the defect's strain and the pure crystal's third-order constants.", "Each phonon's rate of scattering is the T-matrix's, which holds to all orders for one defect in an endless crystal (after Mingo and others, 2010). It's averaged over the defect's orientations, multiplied by the concentration, and added to the phonon's other rates. A rate that is given for a frequency is a weighted mean over the phonons within about 12% of it, each scaled to it as the fourth power (or within about 20% and as the square, for the pure crystal's). So near a sharp resonance it can be far from the rate at that very frequency. Mass and bonds interfere, so their separate parts don't add up to the whole. A resonance here is a frequency at which one scattering channel's phase shift rises through an odd multiple of π/2, where that channel scatters as strongly as it can. It may be sharp or very broad, and is counted only if the shift goes on by at least 0.1π before it falls back. The shifts are found with the crystal's spectrum smoothed over about 0.2% of its highest frequency, so a resonance that needs a sharper feature of that spectrum, such as a flat band's edge, isn't counted. In 200 tests on coarser grids of frequencies and wavevectors, 96% gave the same result within 3%. In the others the lowest resonance moved by up to 60%, or was found on only one grid.", "The pure crystal was relaxed in each method, at 0 K and with no thermal expansion. HSE06's was relaxed in r²SCAN with the hybrid's change in the forces and stress added, as found in a supercell of 64 atoms.", "Its harmonic force constants come from moving each atom by ±0.02 Å, in r²SCAN in a supercell of 216 atoms. HSE06's and PBEsol's are those, plus the method's own difference from r²SCAN in 64 atoms. Each supercell has one k-point, away from Γ, and a cutoff of 420 eV.", "Its third- and fourth-order constants were fitted to the forces in small, randomly shaken supercells, in r²SCAN and in PBEsol. HSE06 has no fit of its own. It takes r²SCAN's, with the third order multiplied by 1.02, the ratio of the two methods' cubic forces in one shaken supercell.", "The conductivity is the lattice's alone, with three-phonon, four-phonon and natural isotope scattering, and is a mean over directions unless one is named. Relaxation times were summed over a mesh of 29,791 wavevectors, except in the three lowest branches, which our own script summed over 6,000 distinct ones that crowd towards Γ. There the three- and four-phonon rates are interpolated, with the three-phonon ones near Γ calculated on meshes two and four times as fine. For longer waves than were calculated, both are taken to fall as the square of the frequency. What the full solution of the Boltzmann equation adds to the relaxation times' result was taken from a mesh of 9,261 wavevectors, and the tunnelling between branches was added."], "known_error": "This method missed our pass mark against measurements at 300 K. For 11 impurities that give few free carriers, r²SCAN's added thermal resistivity is typically off by a factor of 1.6, either way, where the mark was 1.5. The worst three are off by 2.5 to 3, and the conductivity itself typically by 22%. Of 21 pairs of their samples that differ clearly, 15 are in the right order. A twelfth impurity gave no result. The change in the force constants is cut off beyond the nearest atoms, in every method alike. Against r²SCAN's own forces for a frozen sound wave, on ten dopants, that put the bonds' part of the scattering off by about 10% in the middle of the acoustic band, and by a typical factor of 1.5 (2.7 at worst) at the lowest frequencies tested, either way. Against published calculations of 12 defects, r²SCAN's added resistivity is within 40% for nine. For three shallow dopants it's about two to four times smaller than theirs, which we haven't explained."}, "results": {"r²SCAN": {"mean_conductivity_at_300_K_W_per_m_K": {"pure": 159, "1e17 per cm³": 150, "1e18 per cm³": 128, "1e19 per cm³": 80.3, "1e20 per cm³": 27.6, "1e21 per cm³": 4.9}, "defects_per_cm3_that_lower_it_by": {"a tenth": 2.8e+17, "half": 1e+19}, "with_1e20_defects_per_cm3": {"fall_at_300_K_percent": 83, "added_thermal_resistivity_at_300_K_m_K_per_kW": 30, "conductivity_at_300_K_with_part_of_the_scattering_W_per_m_K": {"the change of mass alone": 55.4, "the change of the bonds alone": 42.1}, "other_conductivities_W_per_m_K": {"at 200 K": {"pure": 285, "with_defects": 29.7}, "at 400 K": {"pure": 110, "with_defects": 25.0}, "at 600 K": {"pure": 67.1, "with_defects": 20.6}, "with boundaries that limit free paths to 20 nm, at 300 K": {"pure": 17.9, "with_defects": 11.7}, "with boundaries that limit free paths to 100 nm, at 300 K": {"pure": 46.2, "with_defects": 19.6}, "with boundaries that limit free paths to 1000 nm, at 300 K": {"pure": 95.0, "with_defects": 24.2}}, "below_which_half_of_the_heat_is_carried_by_relaxation_times_at_300_K": {"frequency_THz": {"pure": 3.1}, "free_path_nm": {"pure": 370}}, "mean_scattering_rates_of_phonons_at_300_K_per_ns": {"1 THz": {"by_their_mass_alone": 1.3, "in_the_pure_crystal": 0.95}, "1.5 THz": {"by_their_mass_alone": 12, "in_the_pure_crystal": 2.5}, "2 THz": {"in_the_pure_crystal": 5.5}, "3 THz": {"by_their_mass_alone": 160, "in_the_pure_crystal": 14}, "4 THz": {"by_their_mass_alone": 77, "in_the_pure_crystal": 41}, "6 THz": {"by_their_mass_alone": 74, "in_the_pure_crystal": 53}}}, "lowest_resonance": {"frequency_THz": 0.74}, "the_guest's_neighbours": [{"to": "3 Si", "distance_Å": 2.33, "stretching_constant_eV_per_Å2": 8.5}, {"to": "1 Si", "distance_Å": 2.34, "stretching_constant_eV_per_Å2": 9.3}], "Si's_neighbours_in_the_pure_crystal": [{"to": "4 Si", "distance_Å": 2.36, "stretching_constant_eV_per_Å2": 7.8}], "principal_stiffnesses_against_moving_that_atom_alone_eV_per_Å2": {"Pt": [13.0, 13.0, 18.5], "Si in the pure crystal": [13.8, 13.8, 13.8]}}, "HSE06": {"no_result": "Set in the endless crystal, the defect's force constants in HSE06 leave one distortion unstable, though the supercell showed no clear instability. So it lies too near an instability for harmonic scattering rates."}, "PBEsol": {"no_result": "By the symmetry of its structure in PBEsol, some of the guest's principal stiffnesses should be equal, but they came out 38% apart. So the force constants that PBEsol takes from r²SCAN don't fit that structure, and no values are given."}}, "structure": {"host": {"cell_in_Å": {"r²SCAN": {"a": 5.44}, "HSE06": {"a": 5.432}, "PBEsol": {"a": 5.436}}, "sites_in_r²SCAN": [["Si", "8a", 0.125, 0.125, 0.125]], "origin_choice": 2, "starting_structure": "a measured one from the Crystallography Open Database"}, "the_guest's_place_in_r²SCAN_as_fractions_of_the_cell": [0.106, 0.144, 0.144], "nearby_atoms_in_r²SCAN_in_Å_from_the_guest_with_x_along_a_and_y_in_the_plane_of_a_and_b": [["Pt", 0.0, 0.0, 0.0], ["Si", 1.45, -1.45, 1.11], ["Si", 1.45, 1.11, -1.45], ["Si", -1.1, -1.45, -1.45], ["Si", -1.35, 1.35, 1.35], ["Si", 0.06, 2.67, 2.67], ["Si", -2.66, -0.06, 2.67], ["Si", -2.66, 2.66, -0.06], ["Si", -2.56, -2.77, -0.09], ["Si", 2.77, 2.56, -0.09], ["Si", 0.09, 2.56, -2.77], ["Si", -2.56, -0.09, -2.77], ["Si", 0.09, -2.77, 2.56], ["Si", 2.77, -0.09, 2.56], ["Si", 0.13, -2.85, -2.85], ["Si", 2.85, -0.13, -2.85], ["Si", 2.85, -2.85, -0.13]]}, "notes": {"on all the methods": ["These values are for this defect alone, spread at random, with no clusters or precipitates. The higher concentrations may be far more than the crystal can dissolve.", "Spin–orbit coupling is left out.", "In r²SCAN, the added resistivity at 1e20 per cm³ changes by 0.68% without the finest mesh of wavevectors, by relaxation times, and by 4.1% if the second neighbours' own force constants come from the strain alone.", "The pure crystal's own force constants and scattering rates were calculated once beforehand, in 83 core-hours, which the runs below leave out."], "on r²SCAN": ["An atom beside the defect is held so loosely that it would move by 0.21 Å (root mean square) along its softest direction at 300 K, against 0.07 Å in the pure crystal. Harmonic force constants describe that poorly, so these values are rough."]}, "run_times": ["r²SCAN relaxation in VASP, 5 runs (64 to 216 atoms): 90 to 1,607 s each on 32 vCPUs (AMD EPYC).", "r²SCAN relaxation in VASP, 2 runs (64 atoms): 33 to 42 s each on 16 vCPUs (Intel Xeon).", "r²SCAN force constants in VASP, 3 runs (64 atoms): 151 to 1,689 s each on 16 vCPUs (AMD EPYC, Intel Xeon).", "the change in the force constants, and the supercell's stability, 7 runs: 1 to 3 s each on 4 vCPUs (AMD EPYC, Intel Xeon).", "r²SCAN force constants in VASP, 3 runs (216 atoms): 798 to 1,139 s each on 32 vCPUs (AMD EPYC, Intel Xeon).", "the T-matrix, and the Boltzmann equation in phono3py, 2 runs: 261 to 377 s each on 16 vCPUs (AMD EPYC).", "the scattering's phase shifts, for any resonances, 2 runs: 76 to 77 s each on 16 vCPUs (Intel Xeon).", "HSE06 relaxation in VASP, 4 runs (64 atoms): 187 to 1,366 s each on 16 vCPUs (Intel Xeon).", "HSE06 force constants in VASP, 2 runs (64 atoms): 919 to 1,675 s each on 16 vCPUs (AMD EPYC).", "the T-matrix, and the Boltzmann equation in phono3py, with no result: 26 s on 16 vCPUs (AMD EPYC).", "PBEsol relaxation in VASP, 4 runs (64 atoms): 29 to 320 s each on 16 vCPUs (AMD EPYC, Intel Xeon).", "PBEsol force constants in VASP, 3 runs (64 atoms): 130 to 376 s each on 16 vCPUs (Intel Xeon).", "PBEsol relaxation in VASP, 2 runs (64 atoms): 180 to 255 s each on 32 vCPUs (AMD EPYC, Intel Xeon)."]}